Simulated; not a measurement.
{"step": "Ru(PhEt)* → Ru(cyclo[C(CH2CH2)CHCHCHCHCH])* + H*", "abbreviations": {"PhEt": "ethylbenzene, C8H10"}, "face": "Ru(10-15)", "about": "Part of a network of reactions for the thermal atomic layer deposition of Ru on itself. The slab was cut from the crystal at rev-vdW-DF2's lattice (a = 2.711, c = 4.276 Å), and is 7.2 Å thick, with its lowest 50% of atoms held. It has narrow (0001) terraces, between steps of both close-packed sorts. In rev-vdW-DF2's tests of this slab with Cl, CO and an adatom, a finer k-mesh than the energies' moved an energy of adsorption by up to 0.01 eV (0.6%), a wider cell (where the site was the same) by 0.01 eV (0.6%), and more held layers by 0.13 eV (7.0%), where the percentages are of those energies' mean size.", "method": "Plane-wave PAW DFT in our DFT code. rev-vdW-DF2 made the structures and vibrations, from starts that learned potentials proposed, and r²SCAN+rVV10, optB88-vdW and RPBE are single points on those structures. optB88-vdW is close kin to rev-vdW-DF2, so their agreement shows little, and RPBE has no dispersion, so it binds large fragments too weakly. A star marks what is adsorbed. Each fragment is alone in its cell on a clean face, where a film that grows is crowded and rough. Energies are electronic, with no zero-point energy unless they say so. The slab is Ru80, with its lowest 40 atoms held, in a cell of 1.35 nm² by 25 Å, with a dipole correction. Its k-mesh is 2×2 shifted for structures and 3×3 for energies, which are extrapolated from a Gaussian smearing of 0.2 eV. Each energy had a search for lower electronic states. rev-vdW-DF2's also tested for a magnet, and the other methods have spin only where it found one. Wavenumbers are with the slab held still, so by the reduced mass the stretch of a bond to one of its atoms is too low, by up to about half where that atom is much the lighter. Reactants and products are each at their lowest found, and apart, from runs that aren't among those timed here. Atoms count as bonded within 1.22 times the sum of their covalent radii plus 0.1 Å, and hollows of different stacking aren't told apart.", "search": "The learned potential PET-MAD began 18 scans and 40 guesses with the bonds half made, and refined the lowest, which it also tried at 24 other places. Another learned potential climbed from 32 copies of the lowest tops. DFT tried 2 of the lowest paths, and a lower one may exist. Moves between sites and conformers are taken to be faster than the step. One calculator jumped between all these structures, which is the likely cause of any warning on its trajectory's energy.", "known_errors": ["Against 15 barriers of small molecules on Ru, Rh, Ir and NiAl, derived from measurements (three are those of functionals that match molecular beams, one of them RPBE), the mean absolute error was 0.41 eV (46% of the mean size) in rev-vdW-DF2, 0.50 (55%) in r²SCAN+rVV10, 0.35 (39%) in optB88-vdW and 0.16 (18%) in RPBE. On average rev-vdW-DF2 put the 7 from the gas 0.56 eV (77%) too low, the 5 splittings on the surface 0.29 eV (31%) too low and the 3 recombinations 0.28 eV (22%) too high. In rev-vdW-DF2, 29 differences between them of over 0.2 eV (0.87 on average) were 58% off, and 86% had the right sign. So rev-vdW-DF2 missed our pass mark (0.2 eV and 25%, with differences under 50% off and 85% right in sign). RPBE met it. Trends between faces are barely tested. No measured case had a halogen, a precursor or a large ligand, or was on Mo or a silicide.", "In all 26 whole reactions that were checked against tabulated enthalpies (of metal halides, carbonyls and RuO₄), all four methods put the way from the gaseous precursor to the film too far uphill, by a mean 1.6 to 1.9 eV a molecule (47% to 57% of the mean size). Their spread doesn't show this error, and how it's shared among the steps is unknown.", "A random 162 steps were searched again on PET-MAD alone, about three times as hard and from another seed. In rev-vdW-DF2 its top was over 0.1 eV lower (about 14% of a typical barrier) in 24, and that much higher in 11. Only 10 of the lower ones were converged saddles that lead to the products, and those were at most 0.5 eV lower.", "As a test of the program alone, VASP made r²SCAN+rVV10 single points on the same structures for 1099 steps of smaller fragments without spin. Its barriers differed from our DFT code's by a mean 0.004 eV (0.6% of their mean size), and by at most 0.03."], "outcome": "The top is a saddle that was converged on DFT's forces, with a negative curvature along its mode. DFT relaxations from its two sides gave the structures before and after it. Those could stop at 0.05 eV/Å, so either may be a shelf and no true minimum.", "top_above_the_reactants_eV": {"rev-vdW-DF2": 0.41, "r²SCAN+rVV10": 0.46, "optB88-vdW": 0.44, "RPBE": 0.41, "range": "0.05 eV, 12% of their mean size (0.05 eV without RPBE)"}, "reaction_energy_eV": {"rev-vdW-DF2": -0.34, "r²SCAN+rVV10": -0.36, "optB88-vdW": -0.35, "RPBE": -0.35, "range": "0.02 eV, 6% of their mean size (0.02 eV without RPBE)", "signs": "agree"}, "rates": {"about": "By transition-state theory, at kT/h over the highest in free energy of the top and the two sides, with no tunnelling, diffusion or count of equivalent paths. Where two fragments meet, a constant is per site, and is to be multiplied by both coverages. The adsorbate's atoms vibrate harmonically on a rigid slab, with imaginary modes and those under 50 cm⁻¹ raised to that, which understates the entropy of what is loosely bound.", "°C": [200, 300, 400], "forward": {"rev-vdW-DF2_zero_point_change_to_the_top_eV": -0.13, "rev-vdW-DF2_prefactor_over_the_top_at_300_°C_per_s": "2.2e+12", "log10_rate_constant_per_s": {"rev-vdW-DF2": [9.3, 9.9, 10.3], "r²SCAN+rVV10": [8.8, 9.4, 9.9], "optB88-vdW": [9.0, 9.6, 10.1], "RPBE": [9.3, 9.9, 10.3], "range": [0.5, 0.5, 0.4], "range_without_RPBE": [0.5, 0.5, 0.4]}}, "backward": {"rev-vdW-DF2_zero_point_change_to_the_top_eV": 0.0, "rev-vdW-DF2_prefactor_over_the_top_at_300_°C_per_s": "7.3e+12", "log10_rate_constant_per_s": {"rev-vdW-DF2": [4.9, 6.3, 7.3], "r²SCAN+rVV10": [4.1, 5.7, 6.8], "optB88-vdW": [4.4, 5.9, 7.0], "RPBE": [4.8, 6.2, 7.2], "range": [0.8, 0.6, 0.5], "range_without_RPBE": [0.8, 0.6, 0.5]}}}, "in_rev-vdW-DF2": {"apart": {"Ru(PhEt)*": "Ru to 5 Ru; C to 1 Ru (×4)", "Ru(cyclo[C(CH2CH2)CHCHCHCHCH])*": "Ru to 5 Ru; C to 1 Ru (×5)", "H*": "H to 2 Ru"}, "along_the_path": {"before": {"eV_against_the_top_on_the_structures_mesh": -0.34, "parting_C2–H5_Å": 1.14, "bonded": "Ru to 5 Ru; H to 1 Ru; C to 1 Ru (×5)"}, "top": {"eV_against_the_top_on_the_structures_mesh": 0.0, "parting_C2–H5_Å": 1.49, "bonded": "Ru to 5 Ru; C to 1 Ru (×5); H to 1 Ru"}, "after": {"eV_against_the_top_on_the_structures_mesh": -0.56, "parting_C2–H5_Å": 2.74, "bonded": "Ru to 5 Ru; C to 1 Ru (×5); H to 3 Ru"}}, "at_the_top": {"bonds_to_the_slab_Å": {"Ru1–Ru(s)": [2.47, 2.5, 2.52, 2.76, 2.79], "C2–Ru(s)": [2.26], "H5–Ru(s)": [1.73], "C9–Ru(s)": [2.22], "C10–Ru(s)": [2.27], "C12–Ru(s)": [2.25], "C14–Ru(s)": [2.27]}, "own_bonds_Å": {"C2–C6": 1.53, "C6–C9": 1.52, "C9–C10": 1.43, "C10–C12": 1.46, "C12–C14": 1.43, "Ru1–C16": 2.18, "C14–C16": 1.45, "Ru1–C18": 2.29, "C9–C18": 1.45, "C16–C18": 1.42}, "bader_charge_e": -0.35, "bader_charges_e": {"Ru1": 0.11, "C2": -0.16, "C6": 0.06, "C9": -0.08, "C10": -0.11, "C12": -0.1, "C14": -0.1, "C16": -0.12, "C18": -0.11}, "work_function_eV": {"clean": 4.87, "with_it": 4.06}, "d_band_centre_of_the_bonded_atoms_when_clean_eV": -1.43, "largest_move_of_a_slab_atom_Å": 0.1, "wavenumbers_cm-1": "892i 67 82 99 121 165 169 173 257 285 295 332 350 367 444 454 517 538 564 621 688 727 768 783 818 840 857 870 909 954 969 994 1053 1107 1111 1135 1157 1192 1263 1304 1344 1351 1385 1391 1412 1430 1452 1705 2845 2939 2951 2982 3043 3052 3054 3062 3077", "structure_Å": "Ru1 0.00 0.00 0.53; C2 1.98 -3.88 2.00; H3 1.90 -4.72 2.71; H4 0.96 -3.63 1.69; H5 2.63 -4.94 1.18; C6 2.74 -2.72 2.66; H7 2.53 -2.73 3.75; H8 3.83 -2.87 2.56; C9 2.39 -1.33 2.14; C10 3.42 -0.38 1.87; H11 4.46 -0.70 1.95; C12 3.15 1.06 1.90; H13 4.00 1.73 2.03; C14 1.83 1.52 2.19; H15 1.69 2.56 2.49; C16 0.78 0.57 2.49; H17 -0.12 0.92 3.00; C18 1.05 -0.83 2.40; H19 0.31 -1.53 2.79; Ru(s) -0.04 1.43 -1.52; Ru(s) 0.27 -1.44 -1.51; Ru(s) -2.14 -0.25 -0.67; Ru(s) 2.18 1.59 -0.06; Ru(s) 2.48 -1.12 -0.07; Ru(s) 2.83 -3.79 -0.09"}}, "notes_on_the_results": {"doubts": ["Ru(PhEt)* has a ring that lies on the slab, and holds its Ru by only one carbon, so it's well on the way to splitting."]}, "run_times": ["a search for a fragment's poses with the learned potential PET-MAD (99 atoms): 751 s on 16 vCPUs (AMD EPYC).", "a search for a step's saddles with the learned potential PET-MAD (99 atoms): 658 s on 16 vCPUs (AMD EPYC).", "rev-vdW-DF2 search for a saddle and its ends in our DFT code, with the learned potential PET-MAD choosing the steps (99 atoms): 1,363 s on 16 vCPUs (Intel Xeon).", "rev-vdW-DF2 relaxation of a slab in our DFT code (80 atoms): 45 s on 16 vCPUs (AMD EPYC).", "rev-vdW-DF2 single point on a slab in our DFT code, with a search for lower electronic states, 3 runs (80 to 99 atoms): 31 to 418 s each on 16 vCPUs (AMD EPYC).", "r²SCAN+rVV10 single point on a slab in our DFT code, with a search for lower electronic states, 2 runs (80 to 99 atoms): 170 to 261 s each on 16 vCPUs (AMD EPYC).", "optB88-vdW single point on a slab in our DFT code, with a search for lower electronic states, 2 runs (80 to 99 atoms): 45 to 135 s each on 16 vCPUs (AMD EPYC, Intel Xeon).", "RPBE single point on a slab in our DFT code, with a search for lower electronic states, 2 runs (80 to 99 atoms): 39 to 68 s each on 16 vCPUs (AMD EPYC).", "searches for saddles and their ends with a learned potential, and not DFT (99 atoms): 32 s on one shared H100.", "rev-vdW-DF2 force constants of an adsorbate by finite differences in our DFT code, 4 runs (99 atoms): 580 to 2,230 s each on 16 vCPUs (AMD EPYC, Intel Xeon)."]}